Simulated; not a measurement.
{"formula": "CuCoO3", "space_group": "R-3", "property": "effective masses", "method": {"name": "r²SCAN+U without spin–orbit coupling or phonons, as the bare bands' conductivity masses, averaged over each edge's carriers at 300 K", "program": "The DFT code and BoltzTraP2 26.3.1"}, "notes": ["A carrier's mass is the harmonic mean over directions.", "The distance to the next band is the least at one k-point, among the states within 0.1 eV of the edge.", "The moments are held in their order, which a real crystal may have lost at 300 K. Another order, even of nearly the same energy, can halve or double a heavy mass.", "These masses can depend strongly on the U, and with the same U two codes differed by a quarter in one of our tests. Real carriers in such a crystal may hop as small polarons, which are left out.", "Coordinates of k are in the reciprocal axes of the conventional cell.", "The remaining notes are on the crystal's structure and ground state.", "r²SCAN binds monovalent Cu in oxides too weakly against divalent Cu and the metal, by about 0.1 eV for each Cu atom in our test against measurement. So it makes Cu₂O unstable against CuO and Cu, though the real one is stable.", "r²SCAN+U can choose the wrong magnetic order, or give one to a crystal that really has none."], "caution": "Some of these results are doubtful; see the notes after them.", "structure": {"cell": {"a": 4.849, "c": 13.228}, "sites": [["Cu", "6c", 0, 0, 0.1468], ["Co", "6c", 0, 0, 0.3441], ["O", "18f", 0.0096, 0.3091, 0.253]], "relaxed_in": "r²SCAN+U (U = 2.3 eV on Co)", "starting_structure": "a calculated one from the Open Quantum Materials Database"}, "values": {"electron_mass_mₑ": 6.1, "electron_masses_by_direction_mₑ": {"in the ab plane": 5.4, "along c": 8.3}, "electron_density_of_states_mass_mₑ": 13, "effective_density_of_conduction_states_at_300_K_per_cm3": 1.2e+21, "conduction_bottom_at": "zone-boundary point k = (0, 0.5, 1)", "distance_to_the_next_conduction_band_of_its_spin_eV": 0.11, "hole_mass_mₑ": 3.0, "hole_masses_by_direction_mₑ": {"in the ab plane": 3.5, "along c": 2.4}, "hole_density_of_states_mass_mₑ": 10, "effective_density_of_valence_states_at_300_K_per_cm3": 8.4e+20, "valence_top_at": "zone-boundary point k = (0.5, 0, 0.5)", "distance_to_the_next_valence_band_of_its_spin_eV": 0.01}, "ground_state": {"method": "r²SCAN+U", "program": "dft", "energy_above_hull_meV_per_atom": 40, "magnetic_order": "antiferromagnetic"}, "notes_on_the_results": {"notes": ["The gap of these bands, 1.01 eV, is well under HSE06's, 2.13, but HSE06 can overstate the gaps of such compounds, so either may be the nearer.", "The remaining notes are on the crystal's structure and ground state.", "One compound that might be among its lowest competing phases, Cu₅Co₁₉O₃₂ (structure by analogy, space group R3m, with 56 atoms in its primitive cell), went uncalculated, so the energy above the hull may be too low.", "The crystal has moments on Cu, which has no U, and in our tests on such compounds the gap in r²SCAN+U was typically a third of HSE06's."], "on_the_method": {"known_error": "We have no test on magnets or on bands as narrow as its electrons' and holes', whose masses depend strongly on the functional and the U, and whose real carriers often hop as small polarons."}}, "run_times": {"this_property": ["r²SCAN+U single point with band energies, 5 runs (10 atoms, 432 k-points, spin-polarised): from 16 s (bands at 125 k-points) to 28 s (bands at 320 k-points) on 16 vCPUs (AMD EPYC), summing to 2.0 min.", "BoltzTraP2, band interpolation and Boltzmann transport (10 atoms, 10 bands, 615 irreducible k-points): 24 s on 4 vCPUs (AMD EPYC).", "Together these used 34 vCPU-minutes."]}}